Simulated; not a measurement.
{"formula": "CuNbO3", "space_group": "C2/m", "property": "doping limits", "method": {"name": "r²SCAN supercells of the charged native defects, at one k-point, corrected for their size, and set against HSE06's band edges", "program": "VASP 6.6.1, with our DFT code for the band edges and the permittivity, and pydefect 0.10.1 for the correction", "known_error": "Where two crystals' limits differed by 0.75 eV or more, the one with the lower value had reached the higher measured carrier density in 26 of 26 p-type pairs, mostly against three oxides, and 36 of 47 n-type ones, and in wide gaps the limits can be too hopeful by 0.7 eV or more."}, "notes": ["The limits are from vacancies of Cu, Nb and O; interstitial Cu, Nb and O; the antisites O on Cu, O on Nb, Cu on O, Nb on O, Nb on Cu and Cu on Nb. Of the sites of O, only three were calculated. Net charges are in brackets, with any spin. With its electrons paired, each is taken at its usual charges, or, if it has none, at growing charges of both signs, up to one that is too great for it, and beyond 4 only as far as its ions' full charges lead. Unpaired electrons are tried where one of those states has a level for them. A listed state needn't be the defect's stable one anywhere in the gap, and at a high charge may include carriers that the host traps beside it. The supercell has 80 atoms, and its images lie 10.9 Å apart. There, at one mean-value k-point, away from Γ, VASP relaxed 142 defect structures with PBEsol, and then, with r²SCAN, each defect's best at each charge that it held. A relaxation stops, often at its first step in the second functional, once it is predicted to gain under 4 meV more in the first or 8 meV in the second, and that gain is counted. One that runs out of steps may have up to 50 meV left. The size correction (after Kumagai and Oba) uses a static permittivity of 10 to 26 by axis.", "A limit is the Fermi level at which the first of these native defects costs nothing, and says nothing of whether a dopant dissolves or is shallow.", "The remaining notes are on the crystal's structure and ground state.", "r²SCAN binds monovalent Cu in oxides too weakly against divalent Cu and the metal, by about 0.1 eV for each Cu atom in our test against measurement. So it makes Cu₂O unstable against CuO and Cu, though the real one is stable.", "r²SCAN puts Cu's and Ag's filled d levels too high, so such a compound's gap is typically 0.8 to 1.5 eV too narrow, and can close."], "caution": "Some of these results are doubtful; see the notes after them.", "values": {"host_band_gap_eV": 2.21, "p_type_limit_above_valence_band_eV": 0.47, "n_type_limit_below_conduction_band_eV": 0.8, "growth_for_these_limits": "the only one that competing phases leave"}, "structure": {"cell": {"a": 9.545, "b": 8.549, "c": 6.746, "beta": 90.47}, "sites": [["Cu", "4g", 0, 0.1536, 0], ["Cu", "4i", 0.2184, 0, 0.2057], ["Nb", "4h", 0, 0.2015, 0.5], ["Nb", "4i", 0.2519, 0, 0.7297], ["O", "4i", 0.1287, 0, 0.4435], ["O", "4i", 0.3161, 0, 0.9803], ["O", "8j", 0.0956, 0.1636, 0.761], ["O", "8j", 0.131, 0.3381, 0.3913]], "relaxed_in": "r²SCAN", "starting_structure": "a measured one from the Crystallography Open Database"}, "ground_state": {"method": "r²SCAN", "program": "our DFT code", "energy_above_hull_meV_per_atom": 32, "magnetic_order": "none"}, "notes_on_the_results": {"notes": ["Aligned by the mean electrostatic potential, HSE06's valence-band top lies 0.71 eV below r²SCAN's, and its conduction-band bottom 0.26 eV above r²SCAN's, whose gap is 1.24 eV with the supercell's settings. The chemical potentials are bounded by the crystal's competing phases, calculated in our DFT code with r²SCAN at 0 K, and by O₂ at 1000 K and 1 bar, with free energies from CODATA and the NIST-JANAF tables. Any lower form of its own formula is ignored. These energies put the crystal 32 meV per atom above its competing phases of other formulas, so it is taken as level with them, which narrows the chemical potentials' range or fixes them.", "p-type limit: 0.47 eV, counted from the valence-band top into the gap. With the Fermi level there, interstitial Cu (+) costs nothing. This is with chemical potentials, counted from the elements at 0 K, of 0.00 eV for Cu, −6.26 eV for Nb and −1.54 eV for O, in equilibrium with elemental Cu, solid CuO from the Materials Project and solid Nb₂O₅ from the Materials Project.", "In that growth, with the Fermi level at the valence-band top, the formation energies, in the order in which the donors would pin it, are −0.47 eV for interstitial Cu (+), 0.04 eV for Nb on Cu (4+), 0.04 eV for Cu on O (3+), 0.41 eV for the O vacancy (2+), 1.08 eV for interstitial Nb (5+), 0.97 eV for Nb on Cu (3+, spin 1/2), 2.71 eV for Nb on O (7+), 1.71 eV for interstitial Nb (4+, spin 1/2), 3.55 eV for Nb on O (8+, spin 1/2), 2.69 eV for Nb on O (6+, spin 1/2), 3.60 eV for Nb on O (5+), 4.44 eV for Nb on O (4+, spin 1/2), 5.55 eV for Nb on O (3+), 1.93 eV for Cu on O (+), 2.87 eV for O on Cu (+), 6.66 eV for Nb on O (2+, spin 1/2) and 7.90 eV for Nb on O (+). Where a defect costs more at a greater charge, by these energies it never takes that charge with the Fermi level in the gap. For a lower form of Nb on O (7+) there is only a rough estimate from PBEsol, by which it would pin the Fermi level later. Interstitial Cu (+) has 3 O at 1.89 to 2.06 Å.", "n-type limit: 0.80 eV, counted from the conduction-band bottom into the gap. With the Fermi level there, the Cu vacancy (−) costs nothing. This is in the same growth.", "In that growth, with the Fermi level at the conduction-band bottom, the formation energies, in the order in which the acceptors would pin it, are −0.80 eV for the Cu vacancy (−), −2.31 eV for Cu on Nb (3−, spin 1/2), −1.41 eV for interstitial O (2−), −2.17 eV for Cu on Nb (4−), −2.30 eV for the Nb vacancy (5−), −1.67 eV for the Nb vacancy (4−, spin 1/2), −0.99 eV for O on Cu (3−), −0.41 eV for O on Cu (2−, spin 1/2), 1.19 eV for O on Nb (5−), 1.14 eV for O on Nb (4−, spin 1/2), 0.42 eV for interstitial O (−, spin 1/2), 1.49 eV for O on Nb (3−, spin 1), 1.22 eV for O on Cu (−), 5.09 eV for Cu on O (3−), 4.82 eV for Cu on O (2−, spin 1/2), 10.83 eV for Nb on O (3−), 3.75 eV for Cu on O (−) and 11.44 eV for Nb on O (−). Where a defect costs more at a greater charge, by these energies it never takes that charge with the Fermi level in the gap. Around the Cu vacancy (−), its 2 nearest O (at first 1.86 Å away) move about 0.05 Å outwards.", "The O vacancy (3+), interstitial Cu (2+), O on Cu (3+), O on Cu (2+), O on Nb (+), Cu on O (4+), O on Nb (−) and O on Nb (2−) are left out, since each doesn't hold that charge here, and takes electrons from the valence band or from distant atoms. O on Nb (7−), O on Nb (6−) and Nb on O (2−) are left out, since each doesn't hold that charge here, and gives electrons to the conduction band or to distant atoms. Whether a defect holds a charge was tested only in PBEsol or r²SCAN, so a state that is left out might be held with the Fermi level between r²SCAN's band edge and HSE06's. The p-type limit lies beyond r²SCAN's own band edge, so such a state could pin the Fermi level sooner. A hole or an electron in a wide orbital that is made of a band's own states is taken to move with that band's edge from r²SCAN to HSE06. The formation energies above include that change, which is 0.71 eV for Nb on O (8+, spin 1/2), 0.71 eV for interstitial O (−, spin 1/2), 0.51 eV for Cu on O (−), 0.51 eV for Cu on O (3−), 0.26 eV for Cu on O (2−, spin 1/2), 0.51 eV for Nb on O (−) and 0.51 eV for Nb on O (3−)."]}, "run_times": {"this_property": ["Our DFT code, r²SCAN single point (20 atoms, 36 k-points): 9 s on 4 vCPUs (AMD EPYC).", "Our DFT code, HSE06 single point with band energies (20 atoms, 75 k-points, bands at 5 k-points): 4.6 min on 16 vCPUs (AMD EPYC).", "Our DFT code, r²SCAN single point with band energies (20 atoms, 72 k-points, bands at 4 k-points): 12 s on 4 vCPUs (AMD EPYC).", "Our DFT code, r²SCAN DFPT Γ-point phonons, permittivity and Born charges with their ground state (20 atoms, 96 k-points, further k-points of its own for the field's response): 1.8 min on 16 vCPUs (AMD EPYC).", "pydefect, finite-size charge corrections, 180 runs: 1 to 4 s each on 4 vCPUs, summing to 8.0 min.", "Its runs, timed or not, include those on the perfect crystal, and any on an element, but not those behind its hull of competing phases."]}}